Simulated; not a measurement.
{"formula": "Rb3BiV2O8", "space_group": "P-3m1", "property": "Bader charges", "method": {"name": "r²SCAN, with Bader's analysis of the density", "program": "our DFT code", "known_error": "In our tests on over 100 crystals, our DFT code's and VASP's mean charges of an element differed by 0.01 e in the median, and by about 0.3 e at most, in perchlorates, where our DFT code's match a calculation with all the electrons."}, "notes": ["Sites are numbered by element in the order of the structure's list, and are given only where an element's atoms differ by 0.05 e or more.", "A Bader charge is not an oxidation state: in a salt it's usually smaller, and in an alloy it also counts how the atoms share the space.", "Our own script averages the atoms' charges, and gives any maximum of the density on a bond between two like atoms of a non-metal or metalloid to those atoms.", "The values leave out spin–orbit coupling.", "The remaining notes are on the crystal's structure and ground state.", "With spin–orbit coupling a gap in r²SCAN is usually too narrow, so it needn't be nearer the real one than the gap without."], "structure": {"cell": {"a": 6.068, "c": 7.873}, "sites": [["Rb", "1a", 0, 0, 0], ["Rb", "2d", "1/3", "2/3", 0.3076], ["Bi", "1b", 0, 0, 0.5], ["V", "2d", "1/3", "2/3", 0.7531], ["O", "2d", "1/3", "2/3", 0.9621], ["O", "6i", 0.1776, 0.8224, 0.6782]], "relaxed_in": "r²SCAN", "starting_structure": "a calculated one, made by putting other elements into a structure from the Materials Project or the Crystallography Open Database and relaxing it with the learned potential PET-OMat"}, "values": {"mean_charges_e": {"Rb": 0.87, "Bi": 2.08, "V": 2.22, "O": -1.14}, "charges_of_unlike_sites_e": {"O1": -1.02, "O2": -1.18}, "mean_basin_volumes_Å3": {"Rb": 25.6, "Bi": 17.2, "V": 7.6, "O": 17.7}}, "ground_state": {"method": "r²SCAN", "program": "our DFT code", "energy_above_hull_meV_per_atom": 0, "magnetic_order": "none"}, "notes_on_the_results": {"notes": ["The remaining notes are on the crystal's structure and ground state.", "Without spin–orbit coupling, a wide gap in r²SCAN of an oxide of Bi is typically within about 10% of the measured edge of absorption."]}, "run_times": {"this_property": ["Our DFT code, r²SCAN single point with Bader charges (14 atoms, 144 k-points): 24 s on 4 vCPUs (Intel Xeon)."]}}